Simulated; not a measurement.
{"formula": "TlBe2(BO3)F2", "space_group": "R32", "property": "effective masses", "method": {"name": "r²SCAN without spin–orbit coupling or phonons, as the bare bands' conductivity masses, averaged over each edge's carriers at 300 K", "program": "The DFT code and BoltzTraP2 26.3.1"}, "notes": ["A carrier's mass is the harmonic mean over directions.", "The distance to the next band is the least at one k-point, among the states within 0.1 eV of the edge.", "Spin–orbit coupling on its heavy atoms can change the masses markedly.", "Values are capped at 50 mₑ. A heavier mass is only rough, and the interpolation's noise can make it far too light.", "Coordinates of k are in the reciprocal axes of the conventional cell.", "The remaining notes are on the crystal's structure and ground state.", "The gap in r²SCAN is typically 20 to 30% too narrow, by our tests.", "With spin–orbit coupling a gap in r²SCAN is usually too narrow, so it needn't be nearer the real one than the gap without."], "caution": "Some of these results are doubtful; see the notes after them.", "structure": {"cell": {"a": 4.439, "c": 19.669}, "sites": [["Tl", "3a", 0, 0, 0], ["Be", "6c", 0, 0, 0.195], ["B", "3b", 0, 0, 0.5], ["O", "9e", 0.3088, 0, 0.5], ["F", "6c", 0, 0, 0.273]], "relaxed_in": "r²SCAN", "starting_structure": "a measured one from the Crystallography Open Database"}, "values": {"electron_mass_mₑ": 0.57, "electron_masses_by_direction_mₑ": {"in the ab plane": 0.75, "along c": 0.39}, "electron_density_of_states_mass_mₑ": 0.6, "effective_density_of_conduction_states_at_300_K_per_cm3": 1.2e+19, "conduction_bottom_at": "zone-boundary point k = (0, 0, 1.5)", "distance_to_the_next_conduction_band_eV": 3.15, "hole_mass_mₑ": 5.6, "hole_masses_by_direction_mₑ": {"in the ab plane": 3.9, "along c": "over 50"}, "hole_density_of_states_mass_mₑ": 15, "effective_density_of_valence_states_at_300_K_per_cm3": 1.4e+21, "valence_top_at": "near k = (0.36, 0.29, 0.5)", "distance_to_the_next_valence_band_eV": 0.82}, "ground_state": {"method": "r²SCAN", "program": "dft", "energy_above_hull_meV_per_atom": 0, "magnetic_order": "none"}, "notes_on_the_results": {"notes": ["Holes, whose edge lies at a point near k = (0.36, 0.29, 0.5): 3.85 mₑ in the ab plane and 76 along c, with a harmonic mean of 5.64. Their density-of-states mass, with all bands and valleys, is 14.8 mₑ. At the edge's own wavevector, the next band lies 1.17 eV lower. Among the states within 0.1 eV of the edge, that vertical distance falls to about 0.82 eV."], "on_the_method": {"known_error": "We have no test on bands as narrow as its holes', whose masses depend strongly on the functional, and whose real carriers often hop as small polarons."}}, "run_times": {"this_property": ["r²SCAN single point with band energies, 4 runs (9 atoms, 108 k-points): from 6 s (bands at 58 k-points) to 7 s (bands at 27 k-points) on 4 vCPUs (AMD EPYC), summing to 25 s.", "r²SCAN single point with band energies, 3 runs (9 atoms, 108 k-points): from 6 s to 9 s (both of those: bands at 320 k-points) on 16 vCPUs (AMD EPYC), summing to 22 s.", "BoltzTraP2, band interpolation and Boltzmann transport (9 atoms, 2 bands, 402 irreducible k-points): 19 s on 4 vCPUs (Intel Xeon).", "Together these used 8.8 vCPU-minutes."]}}